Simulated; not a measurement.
{"material": "amorphous Ge₂₈As₂₆Sb₁₅Se₃₁", "family": "selector and phase-change alloys", "design": {"base": "Ge", "second": "As", "second_percent": 26, "third": "Se", "third_percent": 31, "fourth": "Sb", "fourth_percent": 15}, "nominal_atomic_percent": {"As": 26.0, "Ge": 28.0, "Sb": 15.0, "Se": 31.0}, "method": "One cell of this glass, which learned potentials quenched from the melt and DFT then relaxed. One cell's values scatter about the glass's. The melts were cooled under a load, which was chosen to bring six trial glasses near their measured densities. So fast a quench leaves more disorder than a real glass has, and the composition may really crystallise or unmix. VASP then calculated the cells in r²SCAN+rVV10 at one k-point, without spin. A cell counts as relaxed if no force is over 0.15 eV/Å. A learned potential proposes how the ions follow a strain or a field, and directions in which it slides are pinned. That can leave one cell's modulus a fifth too high. The moduli are Voigt's averages, an upper bound. Neighbours are counted within 0.4 Å of the sum of their covalent radii but not across four-membered rings, and their means are over the atoms. The mean bond length averages each kind of bond's median. The formation energy is from the elements' crystals and molecules, whose runs had their own cutoff and k-meshes, with no correction. The electrons' responses are plain r²SCAN's. The spectrum is of independent electrons on a finer mesh, with the empty bands raised by HSE06's shift. Tauc's line is fitted where α is 100,000 to 400,000 per cm. The index is at 1550 nm, from that spectrum alone. The index leaves out the defects' absorption, below the Tauc gap or under 0.25 eV in r²SCAN. A nearly gapless cell's index can be a fifth from the others'.", "check_against_measurements": {"summary": "Against measurements on chalcogenide films and glasses, this method's mean error, and its root-mean-square error in a change, were: density 3% low and 4% (32 cases, and 1 with no value); Young's modulus 14% low and 20% (32 cases); index 7% high and 11% (18 cases); dielectric constant κ 4% high and 24% (8 cases, and 2 with no value); Tauc gap 22% low and 29% (27 cases). Over amorphous materials of all sorts, they were 1% high and 2% for 50 bond lengths, and 1% high and 13% for 53 coordination numbers. Between like materials the Tauc gap did no better than predicting no change. There were too few cases to judge dielectric constant κ. No formation energy or thermal conductivity was compared.", "properties": {"density": {"bar": "met", "least_change_taken_as_resolved": "10%"}, "Young's modulus": {"bar": "missed, with an error in a change of 20%, against a bar of 13% and 44% for predicting no change", "least_change_taken_as_resolved": "22%"}, "refractive index": {"bar": "missed, with an error in a change of 11%, against a bar of 3.5% and 22% for predicting no change", "least_change_taken_as_resolved": "13%"}, "mean bond length": {"bar": "missed, with an error in a change of 2.7% among films, against a bar of 2% and 22% for predicting no change", "least_change_taken_as_resolved": "4%"}, "mean coordination number": {"bar": "missed, with an error in a change of 13% (15% among films), against a bar of 10% and 69% for predicting no change", "least_change_taken_as_resolved": "17%"}}, "failed": {"Tauc gap, between like materials": "an error in a change of 29%, against a bar of 9% and 24% for predicting no change"}}, "atoms_in_the_cell": {"As": 25, "Ge": 27, "Sb": 15, "Se": 30}, "density_g_per_cm3": 5.029, "youngs_modulus_gpa": 32.324, "mean_coordination": 2.969, "mean_bond_length_angstrom": 2.533, "formation_energy_ev_per_atom": -0.036, "refractive_index": 4.078, "tauc_gap_ev": 0.774, "bulk_modulus_gpa": 22.898, "shear_modulus_gpa": 12.779, "hse06_gap_between_levels_at_gamma_ev": 0.611, "failures": ["It gave no response to a field. Its ε∞ was very uneven or far too large, as a level in the gap can make it, and is left out."], "structure_from_the_learned_potential": {"cubic_cell_side_angstrom": 13.81, "positions_angstrom": {"As": [[7.103, 8.37, 3.452], [5.016, 2.922, 2.084], [9.413, 7.624, 11.241], [9.05, 11.467, 1.319], [9.23, 5.209, 4.054], [0.396, 10.469, 12.105], [12.706, 7.653, 13.262], [4.631, 8.7, 3.532], [9.666, 9.023, 1.318], [8.986, 2.669, 1.82], [3.644, 9.674, 6.564], [9.778, 7.244, 5.462], [7.042, 4.355, 4.771], [2.404, 7.582, 7.005], [10.434, 3.742, 5.646], [7.569, 8.196, 5.874], [12.246, 5.278, 13.076], [12.831, 3.447, 2.298], [11.549, 5.374, 1.631], [9.953, 5.408, 12.238], [11.405, 9.248, 3.063], [0.939, 6.288, 10.688], [7.069, 12.251, 8.617], [5.917, 5.144, 2.727], [12.878, 11.124, 2.479]], "Ge": [[12.62, 4.097, 4.618], [6.661, 13.201, 6.276], [11.821, 0.701, 11.054], [3.891, 6.324, 3.563], [11.855, 11.101, 12.541], [10.681, 8.921, 12.913], [11.321, 7.935, 9.697], [8.081, 12.802, 12.77], [2.172, 3.15, 4.593], [12.812, 7.278, 2.677], [9.228, 3.154, 11.159], [0.704, 10.113, 0.794], [8.32, 5.329, 0.433], [1.619, 0.178, 10.231], [4.088, 6.087, 5.992], [11.462, 12.194, 4.484], [6.957, 2.121, 0.723], [2.992, 10.81, 8.617], [13.403, 8.324, 11.053], [2.789, 3.021, 1.01], [2.766, 7.265, 9.418], [5.572, 8.421, 11.063], [4.658, 12.546, 8.982], [10.005, 5.561, 7.238], [4.04, 2.358, 10.255], [6.496, 6.069, 6.442], [7.872, 10.821, 3.588]], "Sb": [[11.483, 12.694, 0.855], [6.438, 2.583, 8.161], [1.528, 4.848, 2.559], [7.754, 5.193, 8.663], [7.92, 0.709, 9.868], [8.77, 0.535, 3.229], [4.13, 5.374, 12.722], [6.689, 9.638, 0.406], [10.043, 0.099, 7.967], [13.003, 12.336, 6.634], [1.711, 10.453, 4.772], [4.0, 8.896, 0.937], [3.576, 1.043, 3.684], [8.298, 1.537, 6.071], [8.518, 10.167, 9.778]], "Se": [[13.423, 6.382, 4.857], [10.555, 1.77, 12.769], [3.581, 3.817, 6.44], [0.919, 11.94, 9.156], [1.347, 12.994, 5.309], [11.753, 1.843, 8.952], [2.831, 11.21, 1.089], [4.472, 0.152, 7.083], [5.897, 11.987, 4.343], [1.185, 8.107, 2.096], [3.145, 9.395, 10.537], [9.331, 11.408, 5.422], [2.136, 0.812, 1.529], [2.019, 6.862, 12.764], [0.187, 2.58, 5.806], [1.966, 2.11, 8.936], [13.511, 9.811, 6.354], [7.037, 3.637, 12.619], [6.764, 7.158, 13.335], [3.925, 13.665, 11.055], [11.144, 12.253, 10.535], [10.449, 9.461, 8.069], [2.602, 3.229, 12.391], [4.658, 5.892, 10.146], [0.185, 0.583, 12.088], [6.174, 13.795, 0.136], [6.369, 11.01, 12.03], [6.571, 8.725, 8.876], [11.926, 5.885, 8.63], [11.256, 0.684, 3.853]]}}, "structure_relaxed_by_dft": {"cubic_cell_side_angstrom": 13.84, "positions_angstrom": {"As": [[6.991, 8.45, 3.447], [5.227, 2.629, 2.242], [9.449, 7.926, 11.387], [9.596, 12.387, 0.769], [9.302, 4.988, 4.071], [0.596, 10.385, 12.183], [12.686, 7.596, 13.388], [4.527, 8.505, 3.323], [9.648, 9.385, 1.476], [8.987, 2.744, 1.45], [3.709, 9.478, 6.557], [9.807, 7.182, 5.233], [7.074, 4.256, 4.715], [2.341, 7.434, 7.0], [10.504, 3.686, 5.86], [7.612, 8.121, 5.768], [11.94, 5.296, 13.043], [12.759, 3.359, 2.255], [11.454, 5.228, 1.647], [9.552, 5.799, 12.749], [11.524, 9.629, 3.09], [0.872, 6.233, 10.765], [7.177, 12.608, 8.764], [6.032, 4.954, 2.573], [13.224, 11.228, 2.376]], "Ge": [[12.604, 4.015, 4.608], [6.523, 13.34, 6.346], [11.809, 0.584, 10.977], [4.03, 6.066, 3.481], [12.102, 11.145, 12.595], [10.773, 9.069, 13.164], [11.386, 8.112, 9.755], [8.84, 13.629, 12.523], [2.155, 2.937, 4.669], [12.776, 7.305, 2.741], [9.055, 3.672, 11.413], [0.838, 10.003, 0.829], [8.567, 7.057, 1.824], [1.637, 13.808, 10.214], [4.062, 5.956, 5.963], [10.959, 11.691, 4.683], [6.817, 2.308, 0.415], [3.22, 10.7, 8.626], [13.45, 8.32, 11.184], [3.022, 2.844, 1.168], [2.735, 7.079, 9.416], [5.773, 8.446, 10.976], [4.759, 12.565, 9.081], [10.102, 5.696, 7.213], [4.038, 2.187, 10.241], [6.509, 6.035, 6.336], [7.382, 11.161, 3.471]], "Sb": [[12.122, 13.017, 0.723], [6.745, 2.798, 7.976], [1.782, 4.736, 2.653], [7.834, 5.388, 8.607], [8.082, 1.125, 9.898], [8.691, 0.201, 2.595], [4.217, 5.396, 12.618], [6.861, 10.348, 0.409], [10.029, 0.162, 7.941], [12.182, 11.46, 7.114], [1.747, 10.605, 4.83], [4.276, 9.135, 0.707], [2.984, 0.436, 3.906], [8.414, 1.579, 5.933], [8.438, 10.441, 9.926]], "Se": [[13.363, 6.291, 4.889], [10.014, 2.054, 13.193], [3.691, 3.65, 6.38], [1.109, 11.822, 8.947], [1.148, 13.099, 5.365], [12.163, 1.416, 8.651], [2.846, 11.277, 1.181], [4.402, 0.314, 7.339], [5.456, 11.732, 4.91], [1.213, 8.053, 2.213], [3.33, 9.188, 10.536], [8.77, 11.271, 5.478], [1.834, 0.813, 1.558], [2.011, 6.78, 12.804], [0.142, 2.651, 5.932], [1.861, 2.013, 9.082], [13.676, 9.496, 6.234], [6.684, 3.549, 12.204], [7.031, 7.682, 0.0], [3.87, 13.515, 11.162], [11.384, 11.958, 10.478], [10.482, 9.499, 7.883], [2.801, 3.145, 12.574], [4.456, 5.475, 9.991], [0.245, 0.316, 12.046], [6.585, 0.036, 13.627], [6.295, 10.83, 11.712], [6.663, 8.963, 8.741], [11.948, 6.026, 8.714], [11.043, 0.157, 3.836]]}}, "run_times": ["melt and quench on a learned NEP in LAMMPS, and an anneal on PET-MAD-S 1.6, 6 runs (97 to 103 atoms): 1,137 to 1,611 s each on 4 vCPUs (AMD EPYC).", "r²SCAN+rVV10 relaxation in VASP, 6 runs (97 to 103 atoms): 312 to 1,684 s each on 16 vCPUs (AMD EPYC, Intel Xeon).", "r²SCAN response to a field in VASP, 3 runs (97 to 103 atoms): 1,401 to 3,366 s each on 16 vCPUs (AMD EPYC, Intel Xeon).", "r²SCAN+rVV10 force constants in VASP, 3 runs (97 to 103 atoms): 453 to 693 s each on 16 vCPUs (AMD EPYC, Intel Xeon).", "r²SCAN+rVV10 elastic constants in VASP, 6 runs (97 to 103 atoms): 756 to 1,283 s each on 16 vCPUs (AMD EPYC, Intel Xeon).", "HSE06 levels in VASP, 4 runs (97 to 103 atoms): 161 to 277 s each on 16 vCPUs (AMD EPYC, Intel Xeon).", "r²SCAN optical spectrum in VASP, 4 runs (97 to 103 atoms): 363 to 713 s each on 16 vCPUs (AMD EPYC, Intel Xeon).", "r²SCAN response to a field in VASP, with no result: 85 s on 16 vCPUs (AMD EPYC)."]}